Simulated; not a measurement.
{"formula": "UNi5Si3", "space_group": "Pnma", "property": "relaxed structure and formation energy", "method": {"name": "r²SCAN", "program": "dft", "known_error": "On compounds of Pa to Cm in our tests, with or without rVV10, it missed over 50 measured formation enthalpies by 0.07 to 0.08 eV per atom and 147 volumes by 2.2% on average. Its competing phases and elements may have used any of our builds. Put on one zero, their energies agreed within 0.13 meV per atom in nine of ten, but about one magnetic run in fifty ended in another state."}, "notes": ["A learned potential took the relaxation's first steps, and DFT finished it. No distortion of lower symmetry was looked for, except any that an order of spins or orbitals brings, so the crystal may be unstable against one.", "The values with spin–orbit coupling rest on a further run, with no atom moved and the spins started along c. All the others leave it out. With Pa to Cm we haven't tested the coupling's effect on the formation energy against measurement, and it can differ much between functionals and between programs.", "The hull is built from a list of measured and predicted phases of these elements, in the same method. Most of those were relaxed by a learned potential and then loosely by DFT, which in a few left the potential's cell as it was.", "In our tests the cohesive energies of 22 transition metals missed by 0.4 eV per atom on average, and a compound carries its elements' errors in proportion.", "In our tests the cohesive energies of Th to Cm missed by up to 1 eV per atom.", "The states at the Fermi level are averaged over about 0.1 eV.", "A label such as Ni1 counts that element's sites, in the structure's order.", "A partly filled 5f shell has several states in r²SCAN, and a calculation can end in one that is up to 0.1 eV per atom above the lowest, with another gap and another ranking of the magnetic orders. In our tests, r²SCAN's volumes for metals with moments on uranium ran from 4% too small to 7% too large.", "The moments on uranium are the spins alone, without the orbital moment, which opposes the spin and is usually as large or larger. The real moments on uranium, and their order, may be quite different, and in many such metals they vanish.", "Uranium has no stable isotope, so this crystal is radioactive.", "DFT can miss strong correlation in the 5f bands of uranium, so the real states at the Fermi level may be quite different.", "r²SCAN can give a metal moments that are too large, or that the real one lacks, and can choose the wrong order."], "values": {"formation_energy_eV_per_atom": -0.594, "energy_above_hull_meV_per_atom": 0, "cohesive_energy_eV_per_atom": 5.34, "band_gap_eV": 0.0, "states_at_fermi_level_per_eV_per_atom": 0.67, "unenhanced_sommerfeld_coefficient_mJ_per_K2_per_mol_of_atoms": 1.59, "density_g_per_cm3": 8.79, "volume_Å3_per_atom": 12.92, "magnetic_order": "antiferromagnetic", "kind_of_order_is_decided_in_this_method": true, "net_moment_μB_per_formula_unit": 0.0, "formation_energy_with_spin_orbit_eV_per_atom": -0.603, "band_gap_with_spin_orbit_eV": 0.0, "states_at_fermi_level_with_spin_orbit_per_eV_per_atom": 0.68, "dimensions_of_bonding": 3, "is_polar": false, "nearest_neighbours_Å": {"Ni–Si": 2.24, "U–Ni": 2.88}, "neighbours": {"U": "12 Ni at 2.88 to 3.47 Å, 6 Si (2 at 2.93, 2 at 2.96 and 2 at 2.97 Å) and 2 U at 3.81 Å [2 more Si at 3.62 to 3.72 Å]", "Ni1": "4 Si (1 at 2.24, 1 at 2.29 and 2 at 2.32 Å), 5 Ni (2 at 2.48, 1 at 2.50 and 2 at 2.52 Å) and 1 U at 2.95 Å", "Ni2": "5 Si (1 at 2.26, 2 at 2.43 and 2 at 2.46 Å), 6 Ni at 2.50 to 2.92 Å and 1 U at 3.14 Å [2 more Ni at 3.12 Å]", "Ni3": "4 Si (1 at 2.27, 1 at 2.28 and 2 at 2.33 Å), 5 Ni (1 at 2.54, 2 at 2.70 and 2 at 2.92 Å) and 3 U (1 at 3.02 and 2 at 3.05 Å)", "Ni4": "4 Si (1 at 2.35, 1 at 2.37 and 2 at 2.40 Å), 5 Ni (1 at 2.54, 2 at 2.70 and 2 at 2.72 Å) and 3 U (2 at 2.88 and 1 at 3.25 Å)", "Ni5": "4 Si (1 at 2.28, 2 at 2.39 and 1 at 2.40 Å), 5 Ni (2 at 2.52, 2 at 2.62 and 1 at 2.65 Å) and 3 U (2 at 3.22 and 1 at 3.28 Å) [1 more Ni at 3.12 Å]", "Si1": "7 Ni at 2.26 to 2.40 Å and 2 U at 2.96 Å", "Si2 and Si3": "7 Ni at 2.24 to 2.46 Å, 1 Si at 2.76 Å and 2 U at 2.93 to 2.97 Å"}, "lowest_mixture_of_other_formulas": [{"formula": "Ni2Si", "space_group": "Pnma", "share_of_atoms": 0.417, "formation_energy_eV_per_atom": -0.529, "structure_is_from": "the Materials Project"}, {"formula": "UNi2Si2", "space_group": "P4/nmm", "share_of_atoms": 0.417, "formation_energy_eV_per_atom": -0.702, "structure_is_by_analogy": true}, {"formula": "UNi4Si", "space_group": "Cmmm", "share_of_atoms": 0.167, "formation_energy_eV_per_atom": -0.476, "structure_is_by_analogy": true}], "energy_above_that_mixture_meV_per_atom": -2}, "structure": {"cell": {"a": 18.738, "b": 3.807, "c": 6.521}, "sites": [["U", "4c", 0.1443, 0.25, 0.1232], ["Ni", "4c", 0.0167, 0.25, 0.3884], ["Ni", "4c", 0.1144, 0.25, 0.6489], ["Ni", "4c", 0.2922, 0.25, 0.9395], ["Ni", "4c", 0.3024, 0.25, 0.3285], ["Ni", "4c", 0.4943, 0.25, 0.6372], ["Si", "4c", 0.2347, 0.25, 0.6319], ["Si", "4c", 0.4133, 0.25, 0.9231], ["Si", "4c", 0.4285, 0.25, 0.344]], "relaxed_in": "r²SCAN", "before_relaxation": {"source": "a calculated one from the Open Quantum Materials Database", "space_group": "Pnma", "cell": {"a": 18.671, "b": 3.811, "c": 6.578}, "sites": [["U", "4c", 0.1434, 0.25, 0.1232], ["Ni", "4c", 0.0167, 0.25, 0.3839], ["Ni", "4c", 0.1132, 0.25, 0.6472], ["Ni", "4c", 0.2905, 0.25, 0.9209], ["Ni", "4c", 0.301, 0.25, 0.3146], ["Ni", "4c", 0.4944, 0.25, 0.6327], ["Si", "4c", 0.2343, 0.25, 0.6145], ["Si", "4c", 0.4126, 0.25, 0.9182], ["Si", "4c", 0.4262, 0.25, 0.3461]]}}, "notes_on_the_results": {"notes": ["The formation energy is relative to α-U, ferromagnetic fcc Ni and diamond Si.", "The UNi₂Si₂ in the mixture lies 4 meV per atom below a measured form, which is in space group I4/mmm (COD 1537975).", "Another structure of this formula, one built by analogy with a form of UFe₅Si₃, in space group P4/mmm, lies 52 meV per atom above the crystal."]}, "run_times": {"relaxation_and_ground_state": ["The learned potential PET-OMat, first guess at the structure, which DFT may not use (36 atoms): 14 s on 4 vCPUs (Intel Xeon).", "r²SCAN single point (36 atoms, 20 k-points, spin-polarised): 6.7 min on 4 vCPUs (Intel Xeon).", "r²SCAN single point, 10 runs (spin-polarised): from 1.7 min (36 atoms, 108 k-points, light settings) to 29 min (72 atoms, 64 k-points, light settings) on 16 vCPUs, summing to 75 min.", "r²SCAN relaxation, 3 runs (spin-polarised): from 14 min (36 atoms, 100 k-points, 9 steps) to 1.9 h (72 atoms, 50 k-points, 7 steps) on 16 vCPUs, summing to 3.4 h.", "r²SCAN single point, 6 runs: from 13 s (36 atoms, 108 k-points, light settings) to 4.7 min (72 atoms, 120 k-points, spin-polarised) on 16 vCPUs (AMD EPYC), summing to 12 min.", "r²SCAN single point with band energies (72 atoms, 120 k-points, bands at 84 k-points, spin-polarised): 5.4 min on 16 vCPUs (AMD EPYC).", "r²SCAN single point with density of states (72 atoms, 30 k-points, 240-point k-mesh for the density of states, spin-polarised): 3.3 min on 16 vCPUs (AMD EPYC).", "r²SCAN+SOC single point with density of states (72 atoms, 30 k-points, 240-point k-mesh for the density of states): 14 min on 16 vCPUs (AMD EPYC).", "Together these used 85 vCPU-hours."]}}